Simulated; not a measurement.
{"film": "amorphous In–Ga–Zn oxide (In:Ga:Zn = 3:2:1)", "defect": "an oxygen vacancy", "method": "Plane-wave PAW DFT in VASP 6.6.1, with the potentials In_d, Ga_d_GW, Zn, O and H, at 450 eV, in a periodic amorphous cell of about 72 metal atoms, made self-consistent at the one k-point (¼, ¼, ¼). Each run begins with a rough one in PBEsol, which in a charged cell gives a BRMIX warning, as it starts from neutral atoms. Every run is a single point at a structure that r²SCAN relaxed in our DFT code, in a cell that a learned potential had quenched. A defect's structure is a minimum from a search about one site. It needn't be the lowest there, nor its charge the stable one. The cell has one defect for about 100 O, and a uniform background cancels any charge. Its O are matched to the perfect film's by the least movement, which also names any vacant site, and a distance from the defect is from the nearest of that site and its H. r²SCAN and LAK are meta-GGAs, and HSE06 is a screened hybrid. A shift is a core electron's binding energy, as XPS sees it, less its element's mean in the perfect cell. An initial-state shift has no hole, and is that of the depth of r²SCAN's 1s level, for the metals too. A shift with the hole comes from the cost in total energy of taking an electron from one atom's O 1s, In 3d, Ga 2p or Zn 2p shell and out of the cell, while the valence electrons relax, without spin, and the atoms and the other core electrons are held. That cost less the 1s level's depth is set against its mean over eight O, or two atoms of that metal, drawn at random from the perfect cell, and the difference is added to the initial-state shift. A defect's cell is aligned with the perfect one on the levels of the half of the atoms that lie furthest from the defect. The atoms described are any hydroxyl's O, the nearest metal to any H on metal and, where electrons are trapped, the nearby metal or pair of metals whose spheres gain most s electrons in r²SCAN. Beside an H, those must also match the metals that hold the electrons in our DFT code. If that leaves no O or no metal, the most changed one is added, which is that within 4 Å whose 1s level the defect moves most, up or down. In, Ga and Zn count as bonded to O within 2.65, 2.35 and 2.5 Å, and to H within 2.45, 2.2 and 2.25, and H to O within 1.3.", "film's_making": "The film is modelled by 8 cubic, periodic and stoichiometric cells of 174 atoms, with no surface and no hydrogen of their own. A learned potential cooled each from a melt, at 10 K/ps from 1,900 to 700 K, at no pressure. r²SCAN relaxed the cells to zero pressure, though a cube keeps a shear stress of about 1 GPa, and aged them: it put a vacancy (neutral, and +2) or a proton at each O, or a hydride beside each metal atom, relaxed, undid that and relaxed again, and kept any form that was over 0.04 eV lower with no O–O or metal–metal bond. A wider search can still find lower ones. A sputtered or ALD film isn't made so, and its structure may differ.", "known_errors": "An initial-state shift can have the wrong sign beside a defect: in our first 450 or so defects, r²SCAN's hole added 0.4 to 1.0 eV at a hydroxyl, and took 0.3 to 1.0 eV from a metal with trapped electrons, 0.2 ± 0.1 from a hydride's metal and 0.1 ± 0.2 from an O beside a vacancy. Beside a charged defect that was alone, with no free carriers, the shifts would be roughly 0.2 eV higher for each positive charge and lower for each negative one, which can be 100% of them, and that isn't added. The few drawn atoms leave the zero of the shifts with a hole unsure by about 0.04 eV, or 8% of a shift of 0.5 eV. In five defects' cells, a cutoff of 600 eV or four k-points moved r²SCAN's shifts by at most 0.01 eV, or 2% of their mean size. Between gases, such shifts were within about 5% of those of PySCF with all electrons, though each metal had only two or three gases. No larger cell was tried, and no second code has repeated a film.", "lab_check": "Against hydroxyls' measured O 1s shifts in eight crystalline hydroxides and oxyhydroxides, r²SCAN's were 14% (0.16 eV) off on average, mostly too small, which passes our bar of 25%. LAK's and HSE06's were 12% off. In amorphous InGaZnO₄, ZnGa₂O₄ and ZnAl₂O₄, seven separations of O 1s from a metal's line, less the same in that metal's own oxide, were 92% (0.23 eV) off in r²SCAN, which misses that bar, though the sources themselves scatter by 0.1 to 0.3 eV. The shifts of metal–metal bonds in GaSe and InSe had the right sign and were 33% too small, but are too few for a test. No shift at a vacancy or a hydride was checked.", "series": "XPS shifts: oxygen vacancies in amorphous In–Ga–Zn oxide (In:Ga:Zn = 3:2:1)", "cell": {"name": "cell 2, site 113, from a later search", "atoms_with_no_defect": "In36 Ga24 Zn12 O102", "side_Å": 13.08, "film's_density_g/cm³": 6.15}, "charge": "+2", "metals_about_the_vacant_site_in_the_perfect_film": "In2GaZn", "atoms_within_4_Å_of_the_defect_or_described_below,_by_their_numbers_in_this_cell,_xyz_in_Å": "the vacant site: 0.00 0.00 0.00; O 114: -0.17 -0.25 -1.71; In 2: 1.20 -1.69 -0.88; In 4: -2.10 -0.61 0.58; O 96: 0.54 2.24 0.02; Ga 48: 0.38 1.50 -1.73; Zn 71: 1.42 1.17 1.54; O 104: -0.71 -2.27 0.33; O 123: 2.43 0.03 0.40; O 130: -1.64 -0.21 2.59; O 98: -2.89 -0.12 -1.24; O 90: 2.13 1.17 -2.28; O 168: 1.93 -2.83 0.74; Ga 36: -0.99 3.41 0.45; Ga 56: 3.32 0.98 -0.94; In 19: -1.82 -0.64 -3.06; O 128: -2.43 2.66 -0.38; O 83: 1.25 -1.43 3.17; O 111: 0.86 1.67 3.21; In 30: 0.35 -3.07 2.09; O 134: -0.67 2.57 -2.77; O 146: 0.38 -3.24 -2.03; O 165: 2.82 -1.51 -2.23; Ga 53: -1.16 -3.57 -1.05", "about_this_form": ["A wider search in r²SCAN has since found a lower form at this site and charge.", "The film doesn't go back once this defect is undone, so its changes include a lasting rearrangement."], "atoms": [{"line": "O 1s of atom 123", "is": "the most changed O within 4 Å", "neighbours_(and_how_many_O_each_metal_has)": "Ga at 1.87 Å (4 O), Zn at 1.91 Å (3 O), In at 2.18 Å (5 O), In at 2.48 Å (6 O)", "from_the_defect_Å": 2.47, "in_the_perfect_film": "Ga at 1.82 Å (4 O), Zn at 1.97 Å (4 O), In at 2.07 Å (5 O)", "moved_from_there_Å": 0.3, "initial-state_shift_in_r²SCAN_eV": 1.41, "of_which_the_change_from_the_perfect_film_eV": 1.02, "shift_with_the_hole_eV": {"r²SCAN": 1.43, "LAK": 1.47, "HSE06": 1.5}}, {"line": "Zn 2p of atom 71", "is": "the most changed metal within 4 Å", "neighbours": "O at 1.83, 1.91 and 2.05 Å; nearest metal Ga at 3.13 Å", "from_the_defect_Å": 2.4, "in_the_perfect_film": "O at 1.89, 1.97, 2.00 and 2.05 Å; nearest metal Ga at 3.00 Å", "moved_from_there_Å": 0.41, "initial-state_shift_in_r²SCAN_eV": 1.44, "of_which_the_change_from_the_perfect_film_eV": 1.17, "shift_with_the_hole_eV": {"r²SCAN": 1.34, "LAK": 1.38, "HSE06": 1.4}}], "other_atoms_within_4_Å": {"columns": "the atom (and its neighbours), its distance from the defect in Å, its initial-state shift in r²SCAN, and the change in that from the perfect film, in eV", "rows": ["O 114 (In2Ga, was In2Ga2) 1.74 0.56 0.64", "In 2 (6 O) 2.25 0.23 0.07", "In 4 (5 O, was 6 O) 2.26 0.66 0.47", "O 96 (Ga2Zn2) 2.31 1.27 0.87", "Ga 48 (4 O, was 5 O) 2.32 0.60 0.15", "O 104 (In3Ga) 2.40 0.56 0.26", "O 130 (In2GaZn) 3.08 0.44 0.26", "O 98 (In3Zn) 3.15 0.08 -0.07", "O 90 (Ga3) 3.33 0.68 0.46", "O 168 (In2Ga) 3.51 0.26 0.12", "Ga 36 (4 O) 3.58 0.31 0.19", "Ga 56 (4 O) 3.59 0.77 0.48", "In 19 (6 O) 3.61 0.31 0.44", "O 128 (Ga2Zn) 3.62 0.36 0.05", "O 83 (In2Ga) 3.70 0.17 0.13", "O 111 (In3Zn) 3.71 0.10 0.21", "In 30 (5 O) 3.73 0.14 -0.03", "O 134 (In2GaZn) 3.84 0.51 0.11", "O 146 (In2Ga, was In3Ga) 3.84 -0.20 -0.86", "O 165 (InGa2) 3.90 0.22 0.34", "Ga 53 (4 O) 3.90 0.01 -0.04"]}, "initial-state_shifts_in_r²SCAN_of_the_cell's_101_O": {"mean_change_from_the_perfect_film_of_the_14_within_4_Å_eV": 0.25, "greatest_eV": {"here": 1.41, "at_the_same_sites_in_the_perfect_film": 0.97}, "number_over_+0.8_eV": {"here": 7, "at_the_same_sites_in_the_perfect_film": 3}}, "rough_addition_to_the_shifts_beside_the_defect_if_it_were_alone,_with_no_background_or_free_carriers,_as_a_point_charge_in_the_film's_calculated_static_permittivity_eV": 0.37, "mean_seconds_for_one_hole_on_16_vCPUs,_with_the_last_two_starting_from_r²SCAN's_orbitals": {"the start in PBEsol": 310, "r²SCAN": 468, "LAK": 522, "HSE06": 2698}, "run_times": ["r²SCAN ground state, with core levels and field gradients, in VASP, 2 runs (173 to 174 atoms): 671 to 763 s each on 16 vCPUs (AMD EPYC, Intel Xeon).", "single points with a core hole in r²SCAN, then LAK, then HSE06, in VASP, 2 runs (173 atoms): 3,488 to 4,513 s each on 16 vCPUs (AMD EPYC, Intel Xeon).", "LAK ground state, with core levels and field gradients, in VASP (173 atoms): 882 s on 16 vCPUs (Intel Xeon).", "HSE06 ground state, with core levels and field gradients, in VASP (173 atoms): 3,790 s on 16 vCPUs (AMD EPYC)."]}